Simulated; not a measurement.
{"formula": "Tl6PuO12", "space_group": "R-3", "property": "relaxed structure and formation energy", "method": {"name": "r²SCAN", "program": "dft", "known_error": "On compounds of Pa to Cm in our tests, with or without rVV10, it missed over 50 measured formation enthalpies by 0.07 to 0.08 eV per atom and 147 volumes by 2.2% on average."}, "notes": ["A learned potential took the relaxation's first steps, and DFT finished it. No distortion of lower symmetry was looked for, except any that an order of spins or orbitals brings, so the crystal may be unstable against one.", "The values with spin–orbit coupling rest on a further run, with no atom moved and the spins started along c. All the others leave it out. With Pa to Cm we haven't tested the coupling's effect on the formation energy against measurement, and it can differ much between functionals and between programs.", "The hull is built from a list of measured and predicted phases of these elements, in the same method. Most of those were relaxed by a learned potential and then loosely by DFT, which in a few left the potential's cell as it was.", "In our tests the cohesive energies of Th to Cm missed by up to 1 eV per atom.", "Without spin–orbit coupling, which lowers free atoms of Tl, Pb, Bi and Po, the cohesive energy is too high.", "The density takes Pu's mass number as 244.", "The states at the Fermi level are averaged over about 0.1 eV.", "A label such as O1 counts that element's sites, in the structure's order.", "The formation energy is relative to hcp Tl, distorted δ-Pu (not its usual form, antiferromagnetic in r²SCAN, unlike the real metal) and O₂ molecules.", "Our list of phases has no other structure of this formula, so none was compared.", "A partly filled 5f shell has several states in r²SCAN, and a calculation can end in one that is up to 0.1 eV per atom above the lowest, with another gap and another ranking of the magnetic orders.", "The moments on plutonium are the spins alone, without the orbital moment, which opposes the spin and is usually as large or larger. The real moments on plutonium, and their order, may be quite different, or they may vanish.", "Plutonium has no stable isotope, so this crystal is radioactive.", "r²SCAN can give a metal moments that are too large, or that the real one lacks, and can choose the wrong order."], "caution": "Some of these results are doubtful; see the notes after them.", "values": {"formation_energy_eV_per_atom": -1.148, "energy_above_hull_meV_per_atom": 37, "cohesive_energy_eV_per_atom": 3.77, "band_gap_eV": 0.0, "states_at_fermi_level_per_eV_per_atom": 0.08, "unenhanced_sommerfeld_coefficient_mJ_per_K2_per_mol_of_atoms": 0.2, "density_g_per_cm3": 10.11, "volume_Å3_per_atom": 14.37, "magnetic_order": "ferromagnetic", "kind_of_order_is_decided_in_this_method": false, "net_moment_μB_per_formula_unit": 1.2, "formation_energy_with_spin_orbit_eV_per_atom": -1.147, "band_gap_with_spin_orbit_eV": 0.0, "states_at_fermi_level_with_spin_orbit_per_eV_per_atom": 0.22, "dimensions_of_bonding": 3, "is_polar": false, "nearest_neighbours_Å": {"Pu–O": 2.02, "Tl–O": 2.16}, "neighbours": {"Tl": "7 O (6 at 2.16 to 2.44 and 1 at 2.89 Å)", "Pu": "6 O at 2.02 Å [PuO₆ octahedron]", "O1": "4 Tl at 2.16 to 2.40 Å", "O2": "1 Pu at 2.02 Å and 3 Tl (1 at 2.37, 1 at 2.44 and 1 at 2.89 Å)"}, "shortest_distances_of_other_pairs_Å": {"Tl–Tl": 3.51, "Tl–Pu": 3.7}, "lowest_mixture_of_other_formulas": [{"formula": "Tl2O3", "space_group": "Ia-3", "share_of_atoms": 0.789, "formation_energy_eV_per_atom": -0.783, "structure_is_from": "the Materials Project"}, {"formula": "PuO2", "space_group": "Fm-3m", "share_of_atoms": 0.158, "formation_energy_eV_per_atom": -3.581, "structure_is_from": "the Materials Project"}, {"formula": "O2", "space_group": "C2/m", "share_of_atoms": 0.053, "formation_energy_eV_per_atom": -0.028, "structure_is_from": "the Materials Project"}], "energy_above_that_mixture_meV_per_atom": 37}, "structure": {"cell": {"a": 9.925, "c": 9.604}, "sites": [["Tl", "18f", 0.035, 0.25, 0.6455], ["Pu", "3a", 0, 0, 0], ["O", "18f", 0.0174, 0.2221, 0.3965], ["O", "18f", 0.0234, 0.1785, 0.8821]], "relaxed_in": "r²SCAN", "before_relaxation": {"source": "a calculated one from the Alexandria database", "space_group": "R-3", "cell": {"a": 10.091, "c": 9.715}, "sites": [["Tl", "18f", 0.0341, 0.2493, 0.6452], ["Pu", "3a", 0, 0, 0], ["O", "18f", 0.0171, 0.222, 0.3968], ["O", "18f", 0.0189, 0.1745, 0.882]]}}, "notes_on_the_results": {"notes": ["Through its 7 O, Tl shares edges with 8 Tl and 1 Pu, and corners with 2 Tl and 1 Pu. Through its 6 O, Pu shares edges with 6 Tl, and corners with 6 Tl.", "The magnetic order is undecided, since the lowest states are too close to rank with confidence.", "Its Fermi level lies about 1.3 eV above a gap of about 0.5 eV, with 1 electron between them for every 19 atoms. r²SCAN puts the filled 5f levels of plutonium too high and the empty ones too low, which can close a gap, and then makes its magnetic order unreliable. Such salts are usually insulators, so the real crystal may well have a gap."]}, "run_times": {"relaxation_and_ground_state": ["The learned potential PET-OMat, first guess at the structure, which DFT may not use (19 atoms): 6 s on 4 vCPUs (AMD EPYC).", "r²SCAN single point, 2 runs (19 atoms): 10 s (81 k-points, light settings) and 33 s (54 k-points, spin-polarised) on 4 vCPUs (Intel Xeon).", "r²SCAN single point, 14 runs (spin-polarised): from 11 s (19 atoms, 81 k-points, light settings) to 2.8 min (38 atoms, 216 k-points) on 16 vCPUs (Intel Xeon), summing to 14 min.", "r²SCAN relaxation (19 atoms, 160 k-points, spin-polarised, 7 steps): 89 s on 16 vCPUs (Intel Xeon).", "r²SCAN single point with band energies (19 atoms, 432 k-points, bands at 156 k-points, spin-polarised): 2.1 min on 16 vCPUs (Intel Xeon).", "r²SCAN single point with density of states (19 atoms, 81 k-points, 648-point k-mesh for the density of states, spin-polarised): 27 s on 16 vCPUs (Intel Xeon).", "r²SCAN+SOC single point with density of states (19 atoms, 81 k-points, 648-point k-mesh for the density of states): 3.6 min on 16 vCPUs (Intel Xeon).", "Together these used 5.7 vCPU-hours."]}}